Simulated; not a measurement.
{"fragment": "H", "formula": "H", "covered_by": "acac*, 4 in the cell, or 2.2 a nm²", "abbreviations": {"acac": "acetylacetonate, C5H7O2"}, "face": "Ir(211)", "about": "Part of a network of reactions for the thermal atomic layer deposition of Ir on itself. The slab was cut from the crystal at rev-vdW-DF2's lattice (a = 3.859 Å), and is 8.5 Å thick, with its lowest 50% of atoms held. It has (111) terraces three atoms wide, between (100) steps. In rev-vdW-DF2's tests of this slab with Cl, CO and an adatom, a finer k-mesh than the energies' moved an energy of adsorption by up to 0.008 eV (0.4%), a wider cell (where the site was the same) by 0.009 eV (0.5%), and more held layers by 0.02 eV (1.2%), where the percentages are of those energies' mean size.", "method": "Plane-wave PAW DFT in our DFT code. rev-vdW-DF2 made the structures and vibrations, from starts that learned potentials proposed, and r²SCAN+rVV10, optB88-vdW and RPBE are single points on those structures. optB88-vdW is close kin to rev-vdW-DF2, so their agreement shows little. RPBE has no dispersion, so it binds large fragments too weakly, to the slab and to each other. A star marks what is adsorbed. Energies are electronic, with no zero-point energy unless they say so. PET-MAD ran with D3 dispersion. The slab is Ir120, with its lowest 60 atoms held, in a cell of 1.82 nm² by 27.5 Å, with a dipole correction. Its k-mesh is 2×2 shifted for structures and 2×2 shifted for energies, which are extrapolated from a Gaussian smearing of 0.2 eV. Each energy had a search for lower electronic states. rev-vdW-DF2's also tested for a magnet, and the other methods have spin only where it found one. In a bond or a structure the slab's atoms are marked (s) and the layer's (l), and z is from the slab's highest atom under the layer alone. Atoms count as bonded within 1.22 times the sum of their covalent radii plus 0.1 Å, and hollows of different stacking aren't told apart. Wavenumbers are with the slab held still, so by the reduced mass the stretch of a bond to one of its atoms is too low, by up to about half where that atom is much the lighter. The layer is held still too, so the stretch of a heavy atom's bond to one of its light atoms can be several times too low. The layer's copies are spectators, and whatever the equation names is added to them. Every structure has that same count, which stay whole on the slab but are arranged anew, and its energy is taken against the layer alone, as its own search arranged it, which needn't be the lowest way. What is added can squeeze the spectators into the rest of a small cell, which can cost more than on a wide face at this coverage. Only a metal atom that is added, bare or in a complex, may bond to spectators, and not if one of its ligands is their like. Any other bond to one counts as another species, and so as another step. Whether such a layer would form, or last at a process's temperature, isn't tested here.", "the_layer_alone_in_rev-vdW-DF2": {"copies_by_their_bonds": {"C to 1 Ir (×2); O to 1 Ir (×2)": 3, "C to 1 Ir (×3); O to 1 Ir (×2)": 1}}, "known_errors": ["Against 9 binding energies of H, O and small molecules on Ru, Rh and Ir, derived from measurements, the mean absolute error was 0.33 eV (29% of the mean size) in rev-vdW-DF2, 0.49 (43%) in r²SCAN+rVV10, 0.33 (29%) in optB88-vdW and 0.29 (25%) in RPBE. In rev-vdW-DF2, all of them were too strong. RPBE's error is mostly that of NH₃ and two alkanes, which it binds too weakly or not at all. In rev-vdW-DF2, 7 differences between them of over 0.2 eV (0.61 on average) were 25% off, and 100% had the right sign. So rev-vdW-DF2 missed our pass mark (0.2 eV and 25%, with differences under 50% off and 85% right in sign). Trends between faces are barely tested. No measured case had a halogen, a precursor or a large ligand, or was on Mo or a compound.", "That check is of clean faces. Among spectators only two values were checked, water's binding among O on Ru and CO's barrier to burning among O on Rh (with 0.44 of a layer, against the measured 0.5), and the mean absolute error was 0.18 eV (20% of the mean size) in rev-vdW-DF2, 0.33 (37%) in r²SCAN+rVV10, 0.18 (21%) in optB88-vdW and 0.27 (30%) in RPBE. These are too few for a pass.", "A lower arrangement may exist. A fragment that is no step's reactant has seldom had such a start.", "Of 161 random states and tops on covered faces, a search twice as long from another seed found one lower by over 0.1 eV for 29 (18%), by 1.12 eV at most, and only a higher one for 25. It found one for 1 of the 2 that had none.", "In 14 random cases with no spin in the narrower cells, VASP's r²SCAN+rVV10 gave the saddles' heights over their two ends within 0.008 eV of this program's on average (1.0% of their mean size), and 0.04 eV at worst."], "search": "The learned potential PET-MAD relaxed 66 starts, and then 32 changes to the lowest. Some were set aside, as it bonded to a spectator (9 starts); a spectator broke up (1 start). Another learned potential relaxed the lowest again. DFT relaxed 4 of the proposed structures.", "reaction": "0.5 H2(g) → H*", "its_energy_eV": {"covered": {"rev-vdW-DF2": -0.47, "r²SCAN+rVV10": -0.63, "optB88-vdW": -0.41, "RPBE": -0.3, "range": "0.33 eV, 73% of their mean size (0.22 eV without RPBE)", "signs": "agree"}, "clean": {"rev-vdW-DF2": -0.77, "r²SCAN+rVV10": -0.91, "optB88-vdW": -0.71, "RPBE": -0.65}}, "rise_from_the_clean_face_eV": {"rev-vdW-DF2": 0.3, "r²SCAN+rVV10": 0.29, "optB88-vdW": 0.31, "RPBE": 0.35, "range": "0.06 eV, 19% of their mean size (0.02 eV without RPBE)", "signs": "agree"}, "in_rev-vdW-DF2": {"bonded": "H to 2 Ir", "bonded_on_the_clean_face": "H to 2 Ir", "bonds_to_the_slab_Å": {"H1–Ir(s)": [1.75, 1.83]}, "bader_charge_e": -0.11, "work_function_eV": {"the_layer_alone": 3.94, "with_it": 3.94}, "wavenumbers_cm-1": "450 890 1443", "to_the_nearest_spectators_Å": ["H1–O(l) 2.81", "H1–H(l) 3.28", "H1–O(l) 3.91"], "structure_Å": "H1 0.00 0.00 0.24; Ir(s) 0.54 0.07 -1.42; Ir(s) -1.76 -0.42 -0.02; O(l) -2.00 -0.77 2.05; H(l) 2.24 1.34 2.22; O(l) -2.28 2.69 1.91"}, "notes": ["Some of the clean face's values are from a cell of another width."], "run_times": ["a search for a fragment's layers with the learned potential PET-MAD (260 atoms): 10,130 s on 16 vCPUs (AMD EPYC).", "anneals by molecular dynamics, and relaxations with a learned potential, and not DFT (176 atoms): 129 s on one shared H100.", "relaxations with a learned potential, and not DFT, 2 runs (176 to 177 atoms): 2 to 3 s each on one shared H100.", "rev-vdW-DF2 relaxation of a slab in our DFT code, 8 runs (176 to 177 atoms): 941 to 1,795 s each on 16 vCPUs (AMD EPYC, Intel Xeon).", "rev-vdW-DF2 single point on a slab in our DFT code, with a search for lower electronic states, 4 runs (176 to 177 atoms): 102 to 1,017 s each on 16 vCPUs (AMD EPYC).", "a search for a fragment's poses with the learned potential PET-MAD (121 atoms): 80 s on 16 vCPUs (Intel Xeon).", "a search for a fragment's poses among spectators with the learned potential PET-MAD (177 atoms): 2,240 s on 16 vCPUs (Intel Xeon).", "r²SCAN+rVV10 single point on a slab in our DFT code, with a search for lower electronic states, 2 runs (176 to 177 atoms): 675 to 977 s each on 16 vCPUs (Intel Xeon).", "optB88-vdW single point on a slab in our DFT code, with a search for lower electronic states, 2 runs (176 to 177 atoms): 116 to 159 s each on 16 vCPUs (AMD EPYC, Intel Xeon).", "RPBE single point on a slab in our DFT code, with a search for lower electronic states, 2 runs (176 to 177 atoms): 138 to 149 s each on 16 vCPUs (Intel Xeon).", "rev-vdW-DF2 force constants of an adsorbate by finite differences in our DFT code (177 atoms): 308 s on 16 vCPUs (AMD EPYC)."]}